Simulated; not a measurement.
{"formula": "TiNb3S6", "space_group": "P6_322", "property": "Bader charges", "method": {"name": "r²SCAN, with Bader's analysis of the density", "program": "our DFT code", "known_error": "In our tests on over 100 crystals, our DFT code's and VASP's mean charges of an element differed by 0.01 e in the median, and by about 0.3 e at most, in perchlorates, where our DFT code's match a calculation with all the electrons."}, "notes": ["A Bader charge is not an oxidation state: in a salt it's usually smaller, and in an alloy it also counts how the atoms share the space.", "Our own script averages the atoms' charges, and gives any maximum of the density on a bond between two like atoms of a non-metal or metalloid to those atoms.", "Electrons between the atoms, as in an electride, count as an atom's unless the density has a maximum there.", "The remaining notes are on the crystal's structure and ground state.", "r²SCAN can give a metal moments that are too large, or that the real one lacks, and can choose the wrong order."], "caution": "The crystal's structure or ground state is in some doubt; see the notes after the results.", "structure": {"cell": {"a": 5.794, "c": 12.531}, "sites": [["Ti", "2c", "1/3", "2/3", 0.25], ["Nb", "2a", 0, 0, 0], ["Nb", "4f", "1/3", "2/3", 0.5021], ["S", "12i", 0.0025, 0.334, 0.1255]], "relaxed_in": "r²SCAN", "starting_structure": "a calculated one from the Materials Project"}, "values": {"mean_charges_e": {"Ti": 1.65, "Nb": 1.52, "S": -1.04}, "mean_basin_volumes_Å3": {"Ti": 10.0, "Nb": 13.3, "S": 22.0}}, "ground_state": {"method": "r²SCAN", "program": "our DFT code", "energy_above_hull_meV_per_atom": 0, "magnetic_order": "antiferromagnetic"}, "notes_on_the_results": {"notes": ["The remaining notes are on the crystal's structure and ground state.", "A non-collinear magnetic order, of which none was calculated, is likely to be lower.", "The ground state's bands, in r²SCAN, touch or overlap only slightly, and that functional can close a real gap."]}, "run_times": {"this_property": ["Our DFT code, r²SCAN single point with Bader charges (40 atoms, 126 k-points, spin-polarised): 2.5 min on 16 vCPUs (AMD EPYC)."]}}